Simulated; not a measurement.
{"formula": "YbYCl6", "space_group": "C2", "property": "electric field gradients and quadrupole couplings", "method": {"name": "r²SCAN+rVV10", "program": "dft", "known_error": "In our tests on 74 crystals, none a known magnet or with a U, 83 quadrupole couplings lay typically 10% from the measured ones, but small ones can be far off, and in four salts with nearly degenerate d orbitals Fe's Mössbauer splittings were mostly 1.6 to 3 times too large."}, "notes": ["The gradients are for atoms at rest. Vzz is the tensor's principal value of largest size. A coupling is the size of eQVzz/h, for the isotope's tabulated quadrupole moment Q (Stone, IAEA, INDC(NDS)-0833, 2021). A site's number counts its element's sites in the structure's order.", "Spin–orbit coupling is left out, which can move the gradients at and beside Yb. In our tests it moved some heavy elements' by next to nothing, and Bi's in Bi₂Se₃ by over half.", "The gradients are those of the magnetic state, whose order, uneven filling of the orbitals or slight distortion can give a site a gradient or an asymmetry that the structure's symmetry forbids. Where it makes a site's atoms differ, the largest is given. An NQR line leaves out the hyperfine field of that order, which would split it.", "The remaining notes are on the crystal's structure and ground state.", "r²SCAN binds trivalent Yb too weakly, by about 0.6 eV for each Yb atom beyond its usual error, and divalent YbCl₂ by 0.4, in our tests against measurement. It also puts Yb's filled 4f levels too high, which narrows the gap of a compound of divalent Yb or closes it.", "Beside the open 4f shell of trivalent Ce, Eu or Yb, the gap in r²SCAN+rVV10 usually opens at the 4f levels, and was 4 to 8 times too narrow in our tests on five oxides.", "With spin–orbit coupling a gap in r²SCAN+rVV10 is usually too narrow, so it needn't be nearer the real one than the gap without.", "r²SCAN+rVV10 can choose the wrong magnetic order, or give one to a crystal that really has none."], "caution": "The crystal's structure or ground state is in some doubt; see the notes after the results.", "structure": {"cell": {"a": 6.79, "b": 11.722, "c": 6.275, "beta": 110.99}, "sites": [["Yb", "2a", 0, 0, 0], ["Y", "2a", 0, 0.3326, 0], ["Cl", "4c", 0.2235, 0.1641, 0.2505], ["Cl", "4c", 0.2398, 0.991, 0.7572], ["Cl", "4c", 0.2458, 0.344, 0.7558]], "relaxed_in": "r²SCAN+rVV10", "starting_structure": "a guess, made by putting other elements into another crystal's structure, and relaxing or resizing it with learned potentials"}, "values": {"sites": {"Yb": {"Vzz_1e21_V_per_m2": null}, "Y": {"Vzz_1e21_V_per_m2": 2.31, "asymmetry": 0.22}, "Cl1": {"Vzz_1e21_V_per_m2": -4.41, "asymmetry": 0.39, "Vzz_axis": "at 85° to its shortest bond (to Yb)", "isotope": "35Cl", "quadrupole_coupling_size_MHz": 8.72, "highest_NQR_line_MHz": 4.47}, "Cl2": {"Vzz_1e21_V_per_m2": -4.39, "asymmetry": 0.42, "Vzz_axis": "at 85° to its shortest bond (to Yb)", "isotope": "35Cl", "quadrupole_coupling_size_MHz": 8.67, "highest_NQR_line_MHz": 4.46}, "Cl3": {"Vzz_1e21_V_per_m2": -4.42, "asymmetry": 0.38, "Vzz_axis": "at 85° to its shortest bond (to Yb)", "isotope": "35Cl", "quadrupole_coupling_size_MHz": 8.72, "highest_NQR_line_MHz": 4.46}}}, "ground_state": {"method": "r²SCAN+rVV10", "program": "dft", "energy_above_hull_meV_per_atom": 15, "magnetic_order": "antiferromagnetic", "kind_of_order_is_decided_in_this_method": false}, "notes_on_the_results": {"notes": ["In 10²¹ V/m², Vzz comes out as +0.81 (asymmetry 0.36) at Yb. That isn't given as a value, since the f shell may be partly filled, and this calculation can't be relied on for which of its orbitals are filled.", "By Löwdin's projections, Cl1's p orbital along the axis of Vzz holds 1.84 electrons, and the two across it 1.78 each on average; Cl2's p orbital along the axis of Vzz holds 1.84 electrons, and the two across it 1.78 each on average; Cl3's p orbital along the axis of Vzz holds 1.84 electrons, and the two across it 1.79 each on average. These counts move charge from anions to cations, so they compare only between sites with like neighbours, and to about 0.03 electron. In our tests an imbalance of under 0.2 electron followed the gradient poorly.", "The remaining notes are on the crystal's structure and ground state.", "The magnetic order is undecided, since the lowest states are too close to rank with confidence.", "The gap depends on the order: in r²SCAN+rVV10 and on the same k-points, another state, with a net moment of 1.0 μB per formula unit, has a gap that is 0.10 eV narrower."]}, "run_times": {"this_property": ["r²SCAN+rVV10 single point with electric field gradients (16 atoms, 96 k-points, spin-polarised): 72 s on 16 vCPUs (AMD EPYC).", "r²SCAN+rVV10 single point (16 atoms, 96 k-points, spin-polarised): 64 s on 16 vCPUs (AMD EPYC).", "Together these used 36 vCPU-minutes."]}}